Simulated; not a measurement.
{"formula": "TeS2", "space_group": "R-3m", "property": "orbital make-up of the electronic states", "method": {"name": "r²SCAN+rVV10, with Löwdin's projections of the states", "program": "our DFT code", "known_error": "In our tests on 61 crystals, our DFT code and VASP agreed within 0.05 eV on a centre and 1 point on a share nine times in ten, but another choice of orbitals often changes a share by 10 to 60% of itself, and typically moves a centre by 0.1 eV, or by 0.3 for an early metal's d and 0.7 for a metal's p."}, "notes": ["Our DFT code projects the states on free atoms' orbitals, made orthogonal by Löwdin's method, and our own script averages over energy, so counts and shares are approximate.", "A shell's centre is the mean energy of the middle 80% of its filled states, over all its element's atoms, and its marks are the means around their 10% and 90% points. Its count includes its share of the bonds, so a formally empty shell has one too.", "Energies are from the valence-band top, and states are counted down to −17 eV. A shell may have gaps between its marks, so its centre is a mean and needn't be a level. Weight in a distant band can pull a mark far out, and the centre too.", "The shares of the highest filled and the lowest empty state are means over any states that are degenerate with them. Those within 0.3 eV can differ, since a flatter band nearby can outweigh that state.", "The rest of the states lies in shells that aren't named, such as most elements' outer s, or in no orbital, as between the atoms.", "These states are calculated without spin–orbit coupling, which would split Te 5p."], "caution": "The crystal's structure or ground state is in some doubt; see the notes after the results.", "structure": {"cell": {"a": 3.794, "c": 18.003}, "sites": [["Te", "3a", 0, 0, 0], ["S", "6c", 0, 0, 0.2475]], "relaxed_in": "r²SCAN+rVV10", "starting_structure": "a calculated one from the Open Quantum Materials Database"}, "values": {"filled_shells": {"Te 5s": {"electrons_per_atom": 2.0, "centre_eV": -11.23, "lower_mark_eV": -15.2, "upper_mark_eV": -1.8}, "Te 5p": {"electrons_per_atom": 3.0, "centre_eV": null, "lower_mark_eV": null, "upper_mark_eV": -3.2}, "S 3p": {"electrons_per_atom": 4.5, "centre_eV": -2.69, "lower_mark_eV": -6.0, "upper_mark_eV": -0.6}}, "shares_within_0.3_eV_of_the_valence_band_top_percent": {"S 3p": 82, "Te 5s": 14, "Te 5p": 1, "the rest": 2}, "shares_within_0.3_eV_of_the_conduction_band_bottom_percent": {"Te 5p": 58, "S 3p": 22, "Te 5s": 1, "the rest": 20}, "shares_of_the_highest_filled_state_percent": {"S 3p": 84, "Te 5s": 14, "Te 5p": 1, "the rest": 2}, "shares_of_the_lowest_empty_state_percent": {"Te 5p": 65, "S 3p": 11, "the rest": 24}}, "ground_state": {"method": "r²SCAN+rVV10", "program": "our DFT code", "energy_above_hull_meV_per_atom": 89, "magnetic_order": "none"}, "notes_on_the_results": {"notes": ["Part of Te 5p lies far down, among the s bands, which pull its lower mark down to −12.2 eV, and can pull its centre too, which comes out at −5.41 eV, so neither is given as a value.", "The remaining notes are on the crystal's structure and ground state.", "Another structure of this formula, one built by analogy with a form of TeSe₂, in space group C2, whose strongest bonds, judged by their lengths, form chains, lies 37 meV per atom below the crystal.", "In r²SCAN+rVV10, a gap as narrow as this crystal's is often half the real one, or less."]}, "run_times": {"this_property": ["Our DFT code, r²SCAN+rVV10 single point with density of states (3 atoms, 9×9×9 k-mesh, 17×17×17 k-mesh for the density of states): 18 s on 4 vCPUs (AMD EPYC)."]}}